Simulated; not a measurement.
{"formula": "LaSc(AsO4)2", "space_group": "P-3m1", "property": "spin–orbit splittings at the band edges", "method": {"name": "r²SCAN with spin–orbit coupling", "program": "dft", "known_error": "In our tests on 11 semiconductors with no atom heavier than tellurium, r²SCAN's split-off energies were typically 5% under the measured ones (in Carrier and Wei, arXiv:cond-mat/0403409), while its gaps are usually too narrow, and its spin splittings have had only one test against measurement (Sakano et al., arXiv:1205.3005)."}, "notes": ["The bands, and so the gap, were made self-consistent with spin–orbit coupling, with no atom moved.", "The crystal has an inversion, which with time reversal keeps every level twofold, so no band's spins are split.", "The remaining notes are on the crystal's structure and ground state.", "The gap in r²SCAN is typically 20 to 30% too narrow, by our tests."], "values": {"r²SCAN_gap_without_the_coupling_eV": 4.37, "r²SCAN_gap_with_the_coupling_eV": 4.37, "valence_top_at": "Γ", "conduction_bottom_at": "A", "valence_spin_splitting_meV": 0, "valence_spin_splitting_coefficient_α_eV_Å": 0, "conduction_spin_splitting_meV": 0, "conduction_spin_splitting_coefficient_α_eV_Å": 0}, "structure": {"cell": {"a": 5.409, "c": 6.937}, "sites": [["La", "1a", 0, 0, 0], ["Sc", "1b", 0, 0, 0.5], ["As", "2d", "1/3", "2/3", 0.2207], ["O", "2d", "1/3", "2/3", 0.9804], ["O", "6i", 0.1632, 0.8368, 0.298]], "relaxed_in": "r²SCAN", "starting_structure": "a calculated one from the Alexandria database"}, "ground_state": {"method": "r²SCAN", "program": "dft", "energy_above_hull_meV_per_atom": 85, "magnetic_order": "none"}, "notes_on_the_results": {"notes": ["Without the coupling, neither edge is a threefold level that lies clear of the other bands, so no split-off energy is given."]}, "run_times": {"this_property": ["r²SCAN+SOC single point with band energies (12 atoms, 72 k-points, with a search for the band edges over many further k-points): 12 s on 16 vCPUs (AMD EPYC)."]}}